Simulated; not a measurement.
{"formula": "TiSn(PO4)2", "space_group": "P2_1/m", "property": "lattice thermal conductivity", "of": {"temperature_K": 600}, "method": {"name": "the phonons' Boltzmann equation with three-phonon, four-phonon and isotope scattering, and wave-like tunnelling between branches, on forces from r²SCAN", "program": "The DFT code, phono3py 4.13 and FourPhonon 1.3, with our own scripts for the force constants", "known_error": "In our test of r²SCAN near 300 K on 7 crystals with such strongly damped phonons, it was typically a factor of 1.4 from the measured value, and mostly too low."}, "notes": ["The crystal is taken as perfectly ordered, and any mixing of its elements on one kind of site, as in a solid solution, would usually lower the conductivity, and greatly if their masses differ widely.", "The conductivity is a mean over directions, for the perfect lattice as it is at 0 K, whether or not that survives to this temperature.", "The force constants were fitted to the forces in 70 randomly displaced supercells, with Born charges found by perturbation theory with r²SCAN.", "The strongest bonds set the cubic forces' share, which says little of a loosely held atom.", "The carriers' medians are weighted by the heat that each mode carries, and that of the free path needn't be the product of the other two. These medians follow whichever modes still carry the heat, so more scattering can raise them.", "Branches are counted from the lowest at each wavevector.", "The phonons' mesh has 315 wavevectors, and a listed mode's share of the heat is that of all its equivalent wavevectors together. The modes nearest Γ also stand for the longer waves that the mesh misses, so their shares, and those of the lowest frequencies, depend on the mesh. The four-phonon rates are sampled at random, so the lifetime and share of a mode that is scattered mostly that way can be far off.", "Tunnelling between branches is in the conductivity, and is left out of the shares of the heat and of the medians.", "An element's sites are numbered in the order in which the structure lists them.", "Wavevectors q are in the reciprocal axes of the conventional cell.", "The values leave out spin–orbit coupling.", "The remaining notes are on the crystal's structure and ground state.", "The gap in r²SCAN is typically 20 to 30% too narrow, by our tests."], "caution": "Some of these results are doubtful; see the notes after them.", "values": {"conductivity_W_per_m_K": 1.7, "conductivity_by_axis_W_per_m_K": {"a": 1.7, "b": 2.1, "c": 1.3}, "principal_conductivities_W_per_m_K": [1.2, 1.8, 2.1], "isotopically_pure_conductivity_W_per_m_K": 1.7, "conductivity_in_100_nm_grains_W_per_m_K": 1.6, "conductivity_by_axis_within_one_100_nm_grain_W_per_m_K": {"a": 1.5, "b": 2.0, "c": 1.2}, "frequency_below_which_heat_is_carried_in_100_nm_grains_cm-1": {"50%": 76, "90%": 423}, "percent_of_heat_by_the_lowest_three_branches_in_100_nm_grains": 46, "lattice_thermal_diffusivity_mm2_per_s": 0.65, "isochoric_heat_capacity_MJ_per_m3_K": 2.68, "heat_carriers": {"median_free_path_nm": 5.5, "median_speed_km_per_s": 2.4, "median_lifetime_ps": 2.0, "percent_of_heat_capacity_that_carries_half_the_heat": 1.1}, "frequency_below_which_heat_is_carried_cm-1": {"50%": 65, "90%": 388}, "percent_of_heat_by_frequency_cm-1": {"0 to 100": 66, "100 to 200": 15, "200 to 300": 6, "300 to 400": 4, "400 to 500": 2, "500 to 600": 2, "600 to 700": 1, "over 700": 4}, "percent_of_heat_by_branch": {"1": 15, "2": 22, "3": 16, "4": 7, "5": 4, "6": 4, "7 to 72": 32}, "modes_that_carry_the_most_heat": [{"branch": 2, "at": "q = (0, 0, 1/5)", "equivalent_wavevectors": 2, "frequency_cm-1": 22, "speed_km_per_s": 3.4, "lifetime_ps": 30, "percent_of_heat": 3.6}, {"branch": 3, "at": "q = (1/9, 0, −1/5)", "equivalent_wavevectors": 2, "frequency_cm-1": 34, "speed_km_per_s": 3.5, "lifetime_ps": 17, "percent_of_heat": 2.6}, {"branch": 2, "at": "q = (1/9, 1/7, −1/5)", "equivalent_wavevectors": 4, "frequency_cm-1": 36, "speed_km_per_s": 3.2, "lifetime_ps": 11, "percent_of_heat": 2.5}, {"branch": 2, "at": "q = (1/9, 1/7, 0)", "equivalent_wavevectors": 4, "frequency_cm-1": 37, "speed_km_per_s": 3.6, "lifetime_ps": 6.2, "percent_of_heat": 1.8}, {"branch": 1, "at": "q = (1/9, 0, 0)", "equivalent_wavevectors": 2, "frequency_cm-1": 18, "speed_km_per_s": 2.4, "lifetime_ps": 23, "percent_of_heat": 1.8}, {"branch": 2, "at": "q = (0, 1/7, 0)", "equivalent_wavevectors": 2, "frequency_cm-1": 24, "speed_km_per_s": 3.0, "lifetime_ps": 15, "percent_of_heat": 1.8}, {"branch": 1, "at": "q = (0, 1/7, 0)", "equivalent_wavevectors": 2, "frequency_cm-1": 16, "speed_km_per_s": 2.2, "lifetime_ps": 27, "percent_of_heat": 1.8}, {"branch": 3, "at": "q = (1/9, 0, 0)", "equivalent_wavevectors": 2, "frequency_cm-1": 37, "speed_km_per_s": 4.6, "lifetime_ps": 6.3, "percent_of_heat": 1.8}], "heat_capacity_weighted_anharmonic_linewidth_percent_of_frequency": 5.1, "cubic_forces_at_classical_thermal_displacements_percent_of_harmonic": 18, "four_phonon_percent_of_heat_carrying_phonons_scattering": 22, "tunnelling_percent_of_conductivity": 31}, "structure": {"cell": {"a": 4.99, "b": 6.25, "c": 10.517, "beta": 100.52}, "sites": [["Ti", "2e", 0.1625, 0.25, 0.2021], ["Sn", "2e", 0.2719, 0.25, 0.6803], ["P", "2e", 0.8072, 0.25, 0.3752], ["P", "2e", 0.8806, 0.25, 0.8991], ["O", "2e", 0.1642, 0.25, 0.8662], ["O", "2e", 0.4986, 0.25, 0.3234], ["O", "2e", 0.867, 0.25, 0.5186], ["O", "2e", 0.9079, 0.25, 0.0488], ["O", "4f", 0.0543, 0.5675, 0.692], ["O", "4f", 0.28, 0.546, 0.1536]], "relaxed_in": "r²SCAN", "starting_structure": "a calculated one from the Alexandria database"}, "ground_state": {"method": "r²SCAN", "program": "dft", "energy_above_hull_meV_per_atom": 73, "magnetic_order": "none"}, "notes_on_the_results": {"notes": ["The direction of the lowest principal value lies 23° from c.", "The conductivity would be 25% higher without four-phonon scattering, and unchanged in the relaxation-time approximation.", "Our own correction for the longest sound waves, which phono3py's mesh samples poorly, gives 9% of the conductivity.", "The grains' walls are taken to scatter every phonon. The conductivity in grains includes 0.54 W/(m K) of tunnelling, which was calculated again with the walls' scattering added to the modes' widths. The values by axis within one grain include tunnelling.", "Tunnelling isn't calculated again for the mean values without four-phonon scattering and with one isotope of each element, but is held at 0.54 W/(m K).", "By the fitted force constants, the lowest optical mode at Γ is 49 cm⁻¹, moving the atoms mostly along a, with 37% of its kinetic energy on O (14% on O5), 33% on Sn, 16% on P and 14% on Ti; and the lowest mode of the waves that double the cell, at q = (0, 0, 1/2), is 30 cm⁻¹, with 39% of its kinetic energy on O, 28% on Sn, 19% on P and 14% on Ti. Under 40 cm⁻¹ the fit can be off by tens of cm⁻¹, and can hide a weak instability. A mode can be low because its atoms are heavy, so these shares needn't show which atom is held most loosely.", "At 600 K its phonons are strongly damped. Heat then also shifts their frequencies, which is left out, and can change the value by a third or more.", "A separate calculation of its harmonic spectrum, by frozen waves, found no imaginary mode at its own wavevectors."]}, "run_times": {"this_property": ["Drawing of randomly displaced supercells: 2 s on 4 vCPUs (AMD EPYC).", "r²SCAN single point, 64 runs: from 6 s (72 atoms, 4 k-points) to 24 s (120 atoms, 6 k-points) on 16 vCPUs (AMD EPYC), summing to 13 min.", "r²SCAN single point, 10 runs (1 k-point): from 16 s (96 atoms) to 34 s (120 atoms) on 4 vCPUs, summing to 4.2 min.", "r²SCAN DFPT permittivity and Born charges with their ground state (24 atoms, 48 k-points, further k-points of its own for the field's response): 15 s on 16 vCPUs (AMD EPYC).", "phono3py and FourPhonon, phonon Boltzmann transport with three-phonon scattering and randomly sampled four-phonon processes, after a fit of force constants to given forces (24 atoms, 315 three-phonon q-points): 8.6 min on 16 vCPUs (Intel Xeon).", "Together these used 6.0 vCPU-hours."]}}